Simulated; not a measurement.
{"formula": "BaHo2CuO5", "space_group": "Pnma", "property": "permittivity and refractive index", "units": {}, "notes": ["The starting structure is a measured one from the Crystallography Open Database, with 36 atoms in the primitive cell.", "Our PAW files hold the 4f electrons of Ho in the core, as those of a trivalent ion, so its 4f moments and levels are left out unless a method treats that shell by name.", "Each ground state has the lowest of a few collinear magnetic orders, which needn't be the real crystal's.", "A method without structure_from relaxed the crystal itself. Its time sums all of its runs on this crystal, with any search of magnetic orders. A method with structure_from starts from that ground state, whose runs its time leaves out, and so does one with relaxed_again_from, which then relaxes the crystal by its own method. Runs on elements and free atoms, which many crystals share, are mostly left out too. Machines differ, so like runs' times can differ severalfold. K-points are counted before symmetry."], "calculated": {"the local density approximation": [{"method": "LDA", "program": "dft", "structure_from": "LDA", "calculation": "the dielectric response", "magnetic_order_of_its_ground_state": "antiferromagnetic", "qualified_as": {"refractive index": "of the electrons alone, at long wavelengths", "birefringence": "of the electrons alone, at long wavelengths; in size"}, "caution": "Some of these results are doubtful; see the notes after them.", "values": {"static permittivity": 21.0, "electronic permittivity": 8.74, "refractive index": 2.96, "birefringence": 1.02}, "details": {"static permittivity": "a mean over directions, with 21.8 along a, 23 along b and 18.1 along c of the calculated Pnma cell", "electronic permittivity": "a mean over directions, with 10.4 along a, 10.7 along b and 5.09 along c of the calculated Pnma cell", "refractive index": "a mean over directions, with 3.22 along a, 3.28 along b and 2.26 along c of the calculated Pnma cell"}, "vCPU_hours": 291, "longest_run": "LDA DFPT Γ-point phonons, permittivity and Born charges with their ground state (72 atoms, 48 k-points, spin-polarised): 9.1 h on 32 vCPUs (AMD EPYC)", "notes_on_the_results": {"notes": ["The k-mesh may be coarse for the vibrations. It wasn't refined further, since a small error in their forces would change the static permittivity by under 4%.", "In LDA, whose gaps are usually too narrow, the least direct gap is only 0.60 eV, so the index and the figures that follow from it may be too large."]}}], "GGAs": [{"method": "BLYP", "program": "dft", "structure_from": "BLYP", "calculation": "the dielectric response", "magnetic_order_of_its_ground_state": "antiferromagnetic", "qualified_as": {"refractive index": "of the electrons alone, at long wavelengths", "birefringence": "of the electrons alone, at long wavelengths; in size"}, "caution": "Some of these results are doubtful; see the notes after them.", "values": {"static permittivity": 24.1, "electronic permittivity": 6.23, "refractive index": 2.5, "birefringence": 0.538}, "details": {"static permittivity": "a mean over directions, with 22.4 along a, 25.4 along b and 24.6 along c of the calculated Pnma cell", "electronic permittivity": "a mean over directions, with 6.72 along a, 7.29 along b and 4.68 along c of the calculated Pnma cell", "refractive index": "a mean over directions, with 2.59 along a, 2.7 along b and 2.16 along c of the calculated Pnma cell"}, "vCPU_hours": 351, "longest_run": "BLYP DFPT Γ-point phonons, permittivity and Born charges with their ground state (72 atoms, 32 k-points, 144-point k-mesh for the field's response in a reduced basis, spin-polarised): 11 h on 32 vCPUs (AMD EPYC)", "notes_on_the_results": {"notes": ["In BLYP, whose gaps are usually too narrow, the least direct gap is only 0.84 eV, so the index and the figures that follow from it may be too large."]}}, {"method": "PBE", "program": "The DFT code and perhaps", "structure_from": "PBE", "calculation": "the dielectric response", "magnetic_order_of_its_ground_state": "antiferromagnetic", "qualified_as": {"refractive index": "of the electrons alone, at long wavelengths", "birefringence": "of the electrons alone, at long wavelengths; in size"}, "caution": "Some of these results are doubtful; see the notes after them.", "values": {"electronic permittivity": 6.44, "refractive index": 2.54, "birefringence": 0.526}, "details": {"electronic permittivity": "a mean over directions, with 7.03 along a, 7.44 along b and 4.85 along c of the calculated Pnma cell", "refractive index": "a mean over directions, with 2.65 along a, 2.73 along b and 2.2 along c of the calculated Pnma cell"}, "vCPU_hours": 503, "longest_run": "PBE DFPT Γ-point phonons, permittivity and Born charges with their ground state, unfinished (72 atoms, 32 k-points, spin-polarised): 15 h on 32 vCPUs (Intel Xeon)", "notes_on_the_results": {"notes": ["In PBE, whose gaps are usually too narrow, the least direct gap is only 0.85 eV, so the index and the figures that follow from it may be too large."]}}, {"method": "revPBE", "program": "The DFT code and perhaps", "structure_from": "revPBE", "calculation": "the dielectric response", "magnetic_order_of_its_ground_state": "antiferromagnetic", "qualified_as": {"refractive index": "of the electrons alone, at long wavelengths", "birefringence": "of the electrons alone, at long wavelengths; in size"}, "caution": "Some of these results are doubtful; see the notes after them.", "values": {"electronic permittivity": 6.24, "refractive index": 2.5, "birefringence": 0.493}, "details": {"electronic permittivity": "a mean over directions, with 6.73 along a, 7.2 along b and 4.79 along c of the calculated Pnma cell", "refractive index": "a mean over directions, with 2.59 along a, 2.68 along b and 2.19 along c of the calculated Pnma cell"}, "vCPU_hours": 505, "longest_run": "revPBE DFPT Γ-point phonons, permittivity and Born charges with their ground state, unfinished (72 atoms, 32 k-points, spin-polarised): 15 h on 32 vCPUs (Intel Xeon)", "notes_on_the_results": {"notes": ["In revPBE, whose gaps are usually too narrow, the least direct gap is only 0.88 eV, so the index and the figures that follow from it may be too large."]}}, {"method": "RPBE", "program": "dft", "structure_from": "RPBE", "calculation": "the dielectric response", "magnetic_order_of_its_ground_state": "antiferromagnetic", "qualified_as": {"refractive index": "of the electrons alone, at long wavelengths", "birefringence": "of the electrons alone, at long wavelengths; in size"}, "caution": "Some of these results are doubtful; see the notes after them.", "values": {"static permittivity": 24.8, "electronic permittivity": 6.17, "refractive index": 2.48, "birefringence": 0.483}, "details": {"static permittivity": "a mean over directions, with 23 along a, 26.1 along b and 25.2 along c of the calculated Pnma cell", "electronic permittivity": "a mean over directions, with 6.61 along a, 7.12 along b and 4.77 along c of the calculated Pnma cell", "refractive index": "a mean over directions, with 2.57 along a, 2.67 along b and 2.18 along c of the calculated Pnma cell"}, "vCPU_hours": 348, "longest_run": "RPBE DFPT Γ-point phonons, permittivity and Born charges with their ground state (72 atoms, 32 k-points, 144-point k-mesh for the field's response in a reduced basis, spin-polarised): 11 h on 32 vCPUs (AMD EPYC)", "notes_on_the_results": {"notes": ["In RPBE, whose gaps are usually too narrow, the least direct gap is only 0.88 eV, so the index and the figures that follow from it may be too large."]}}], "GGAs with dispersion forces": [{"method": "PBE+D3", "program": "The DFT code and perhaps", "structure_from": "PBE+D3", "calculation": "the dielectric response", "magnetic_order_of_its_ground_state": "antiferromagnetic", "qualified_as": {"refractive index": "of the electrons alone, at long wavelengths", "birefringence": "of the electrons alone, at long wavelengths; in size"}, "caution": "Some of these results are doubtful; see the notes after them.", "values": {"electronic permittivity": 6.52, "refractive index": 2.55, "birefringence": 0.53}, "details": {"electronic permittivity": "a mean over directions, with 7.2 along a, 7.49 along b and 4.87 along c of the calculated Pnma cell", "refractive index": "a mean over directions, with 2.68 along a, 2.74 along b and 2.21 along c of the calculated Pnma cell"}, "vCPU_hours": 501, "longest_run": "PBE+D3 DFPT Γ-point phonons, permittivity and Born charges with their ground state, unfinished (72 atoms, 32 k-points, spin-polarised): 15 h on 32 vCPUs (Intel Xeon)", "notes_on_the_results": {"notes": ["In PBE+D3, whose gaps are usually too narrow, the least direct gap is only 0.86 eV, so the index and the figures that follow from it may be too large."]}}, {"method": "revPBE+D3", "program": "The DFT code and perhaps", "structure_from": "revPBE+D3", "calculation": "the dielectric response", "magnetic_order_of_its_ground_state": "antiferromagnetic", "qualified_as": {"refractive index": "of the electrons alone, at long wavelengths", "birefringence": "of the electrons alone, at long wavelengths; in size"}, "caution": "Some of these results are doubtful; see the notes after them.", "values": {"electronic permittivity": 6.38, "refractive index": 2.53, "birefringence": 0.5}, "details": {"electronic permittivity": "a mean over directions, with 7.02 along a, 7.28 along b and 4.83 along c of the calculated Pnma cell", "refractive index": "a mean over directions, with 2.65 along a, 2.7 along b and 2.2 along c of the calculated Pnma cell"}, "vCPU_hours": 500, "longest_run": "revPBE+D3 DFPT Γ-point phonons, permittivity and Born charges with their ground state, unfinished (72 atoms, 32 k-points, spin-polarised): 15 h on 32 vCPUs (Intel Xeon)", "notes_on_the_results": {"notes": ["In revPBE+D3, whose gaps are usually too narrow, the least direct gap is only 0.89 eV, so the index and the figures that follow from it may be too large."]}}], "meta-GGAs": [{"method": "r²SCAN, with PBEsol+U's ε∞", "program": "The DFT code and perhaps", "structure_from": "r²SCAN", "calculation": "the dielectric response", "magnetic_order_of_its_ground_state": "antiferromagnetic", "values": {"static permittivity": 18.1}, "details": {"static permittivity": "a mean over directions, with 17.3 along a, 18.2 along b and 18.7 along c of the calculated Pnma cell"}, "vCPU_hours": 807, "longest_run": "HSE06 single point, unfinished (72 atoms, 8 k-points, spin-polarised): 5.0 h on 16 vCPUs (AMD EPYC)", "time_is_shared_with": ["PBEsol+U"]}], "functionals with a Hubbard U": [{"method": "PBEsol+U", "program": "The DFT code and perhaps", "structure_from": "r²SCAN", "calculation": "the dielectric response", "magnetic_order_of_its_ground_state": "antiferromagnetic", "qualified_as": {"electronic permittivity": "on the structure from r²SCAN", "refractive index": "on the structure from r²SCAN, of the electrons alone, at long wavelengths", "birefringence": "on the structure from r²SCAN, of the electrons alone, at long wavelengths; in size"}, "values": {"electronic permittivity": 5.19, "refractive index": 2.28, "birefringence": 0.171}, "details": {"electronic permittivity": "a mean over directions, with 5.42 along a, 5.46 along b and 4.7 along c of the calculated Pnma cell", "refractive index": "a mean over directions, with 2.33 along a, 2.34 along b and 2.17 along c of the calculated Pnma cell"}, "vCPU_hours": 807, "longest_run": "HSE06 single point, unfinished (72 atoms, 8 k-points, spin-polarised): 5.0 h on 16 vCPUs (AMD EPYC)", "time_is_shared_with": ["r²SCAN, with PBEsol+U's ε∞"]}], "hybrid functionals": [{"method": "HSE06", "program": "The DFT code and perhaps", "structure_from": "HSE06", "calculation": "the dielectric response", "magnetic_order_of_its_ground_state": "antiferromagnetic", "qualified_as": {"refractive index": "of the electrons alone, at long wavelengths", "birefringence": "of the electrons alone, at long wavelengths; in size"}, "values": {"electronic permittivity": 4.19, "refractive index": 2.05, "birefringence": 0.0556}, "details": {"electronic permittivity": "a mean over directions, with 4.28 along a, 4.24 along b and 4.06 along c of the calculated Pnma cell", "refractive index": "a mean over directions, with 2.07 along a, 2.06 along b and 2.01 along c of the calculated Pnma cell"}, "vCPU_hours": 882, "longest_run": "HSE06 DFPT Γ-point phonons with their ground state, unfinished (72 atoms, 4 k-points, spin-polarised): 15 h on 32 vCPUs (Intel Xeon)"}, {"method": "HSEsol", "program": "The DFT code and perhaps", "structure_from": "HSEsol", "calculation": "the dielectric response", "magnetic_order_of_its_ground_state": "antiferromagnetic", "qualified_as": {"refractive index": "of the electrons alone, at long wavelengths", "birefringence": "of the electrons alone, at long wavelengths; in size"}, "values": {"electronic permittivity": 4.27, "refractive index": 2.07, "birefringence": 0.0591}, "details": {"electronic permittivity": "a mean over directions, with 4.37 along a, 4.32 along b and 4.13 along c of the calculated Pnma cell", "refractive index": "a mean over directions, with 2.09 along a, 2.08 along b and 2.03 along c of the calculated Pnma cell"}, "vCPU_hours": 766, "longest_run": "HSEsol DFPT Γ-point phonons with their ground state, unfinished (72 atoms, 4 k-points, spin-polarised): 15 h on 32 vCPUs (AMD EPYC)"}]}, "without_a_value": [{"methods": ["the dielectric response, on HSE06+D3"], "why": "It gave no result. It was stopped before it finished. "}, {"methods": ["the dielectric response, on PBE0"], "why": "It gave no result. It was stopped before it finished. "}, {"methods": ["the dielectric response, on B3LYP"], "why": "It gave no result. It was stopped before it finished. "}, {"methods": ["the dielectric response, on r²SCANh", "the dielectric response, on r²SCAN+rVV10", "the dielectric response, on r²SCAN+D3", "the dielectric response, on r²SCAN+D4", "the dielectric response, on r²SCAN+U"], "why": "It gave no result. It was stopped before it finished."}, {"methods": ["the dielectric response, on r²SCAN0"], "why": "It ran, and gave no value of this that we count. Its report says: A magnet's response isn't set up here in r²SCAN0."}, {"methods": ["the dielectric response, on PBEsol"], "why": "It ran, and gave no value of this that we count. Its report says: Permittivity: no result. This cell's response would need more memory than we allow."}]}